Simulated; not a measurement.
{"material": "amorphous Si₀.₈La₀.₂O₁.₉ on Ge", "family": "amorphous insulators on silicon, germanium and other cubic channels", "design": {"channel": "Ge", "host": "Si", "guest": "La", "share": 0.2, "nitrogen": 0}, "what": "one periodic stack of amorphous Si₀.₈La₀.₂O₁.₉ and Ge(001), with two interfaces", "formula": "La10Ge88O111Si40", "method": "A stack is periodic, with two abrupt interfaces on Ge(001), and has no native oxide, interlayer, hydrogen or fixed charge. The insulator has just enough extra anions to take the electrons of the faces' cut bonds. The insulator was melted and quenched between the faces by the learned potential PET-MAD, with every mass set to 25 u, under restraints that keep the channel whole, its back bonds free of anions, the anions apart and the film unpolarised. Then r²SCAN relaxed it for up to about eight steps at one k-point, with the channel's inner planes held, and lined up the two sides by the potentials at their atoms. The insulator's edges are medians over 6 cells of the glass alone, which PET-MAD quenched and r²SCAN relaxed. They are from PBE0 with 1/ε∞ of exact exchange, in one snapshot of PET-MAD's zero-point and 300 K vibrations. The channel's edges are HSE06's at r²SCAN's lattice, with the valence edge raised as spin–orbit coupling raises r²SCAN's. The code is our DFT code, but for the channel's lattice and spin–orbit shift and the glass's ε∞, which are VASP's.", "check_against_measurements": {"summary": "This method failed its check, against internal photoemission from one group on 12 channels and photoemission from seven groups on silicon. Between channels, a change in the insulator's conduction edge over the channel's valence edge was 0.68 eV off (root mean square), where 0.5 was allowed and predicting no change gives 0.70. A change of insulator was 0.69 eV off for electrons, against 0.64, and 0.87 for holes, against 0.92. Without silica, both were about twice as far off as predicting no change. Against internal photoemission, the conduction edges of insulators other than silica lay 0.5 eV too low on silicon, on average, and 0.5 eV too high on germanium. Barriers for holes were 0.7 eV too high on average, and Al₂O₃'s and HfO₂'s on silicon 0.9 to 2.3 eV too high. Nine of the alloy channels weren't compared, SiGe among them. The channel's gap, which the barrier for electrons subtracts, is unchecked, as are the density, the permittivity and the bonds.", "properties": {}}, "caveats": ["The potential feels no long-range field, and it sets where the ions near the interface end up, and so the interface's dipole. Melting eight pairs again in r²SCAN moved their mean barriers by up to 0.7 eV, and the standard errors leave that out.", "A stack has a gap if r²SCAN gives it over 0.3 eV at its one k-point. The others are averaged in, and the mean is unsound if they are the majority.", "By our own rule, a cell is partly crystallised if its cations' strongest Bragg peak is over half a perfect crystal's. Glassy ones have 0.15 to 0.4 of it, and some lie between.", "The hybrid's gaps of these glasses can miss those of real films by about 2 eV either way. Silica's is 9.9 eV against a measured 8.9 (Afanas'ev and Stesmans, 2000)."], "this_stack": {"electron_barrier_ev": 2.92, "hole_barrier_ev": 4.627, "r2scan_gap_at_one_k_point_ev": 0.878}, "mean_of_all_stacks": {"electron_barrier_ev": 4.146, "hole_barrier_ev": 3.404, "percent_with_a_gap": 70.0}, "partly_crystallised": false, "strongest_bragg_peak_of_the_cations": 0.176, "mean_atom_of_the_channel_faces": {"bonds_to_insulator_anions": 2.125, "bonds_to_insulator_cations": 0.0, "bonds_along_the_face": 0.0, "share_with_under_four_bonds": 0.0}, "largest_force_left_ev_angstrom": 0.117, "quench_ps": 13.8, "structure_from_learned_potential": {"lattice_angstrom": [[11.361, 0.0, 0.0], [0.0, 11.361, 0.0], [0.0, 0.0, 34.964]], "sites_fractional": [["Ge", 0.9696, 0.0018, 0.3953], ["Ge", 0.2826, 0.2718, 0.4044], ["Ge", 0.0338, 0.5141, 0.4013], ["Ge", 0.215, 0.751, 0.4045], ["Ge", 0.5403, 0.0081, 0.4115], ["Ge", 0.6919, 0.2569, 0.427], ["Ge", 0.4814, 0.4833, 0.3983], ["Ge", 0.7842, 0.7858, 0.4102], ["Ge", 0.1371, 0.3695, 0.362], ["Ge", 0.3879, 0.1163, 0.3698], ["Ge", 0.1113, 0.8801, 0.3607], ["Ge", 0.3697, 0.6383, 0.3671], ["Ge", 0.629, 0.3634, 0.3662], ["Ge", 0.8462, 0.1498, 0.3657], ["Ge", 0.6397, 0.878, 0.3659], ["Ge", 0.8753, 0.6275, 0.3694], ["Ge", 0.9967, 0.2462, 0.3254], ["Ge", 0.2537, 0.0016, 0.3264], ["Ge", 0.9946, 0.7447, 0.3238], ["Ge", 0.2552, 0.5066, 0.3244], ["Ge", 0.5012, 0.2431, 0.3256], ["Ge", 0.7541, 0.0057, 0.3237], ["Ge", 0.5038, 0.7552, 0.327], ["Ge", 0.7522, 0.4991, 0.3276], ["Ge", 0.125, 0.125, 0.2843], ["Ge", 0.375, 0.375, 0.2843], ["Ge", 0.125, 0.625, 0.2843], ["Ge", 0.375, 0.875, 0.2843], ["Ge", 0.625, 0.125, 0.2843], ["Ge", 0.875, 0.375, 0.2843], ["Ge", 0.625, 0.625, 0.2843], ["Ge", 0.875, 0.875, 0.2843], ["Ge", 0.0, 0.0, 0.2437], ["Ge", 0.25, 0.25, 0.2437], ["Ge", 0.0, 0.5, 0.2437], ["Ge", 0.25, 0.75, 0.2437], ["Ge", 0.5, 0.0, 0.2437], ["Ge", 0.75, 0.25, 0.2437], ["Ge", 0.5, 0.5, 0.2437], ["Ge", 0.75, 0.75, 0.2437], ["Ge", 0.125, 0.375, 0.2031], ["Ge", 0.375, 0.125, 0.2031], ["Ge", 0.125, 0.875, 0.2031], ["Ge", 0.375, 0.625, 0.2031], ["Ge", 0.625, 0.375, 0.2031], ["Ge", 0.875, 0.125, 0.2031], ["Ge", 0.625, 0.875, 0.2031], ["Ge", 0.875, 0.625, 0.2031], ["Ge", 0.0, 0.25, 0.1625], ["Ge", 0.25, 0.0, 0.1625], ["Ge", 0.0, 0.75, 0.1625], ["Ge", 0.25, 0.5, 0.1625], ["Ge", 0.5, 0.25, 0.1625], ["Ge", 0.75, 0.0, 0.1625], ["Ge", 0.5, 0.75, 0.1625], ["Ge", 0.75, 0.5, 0.1625], ["Ge", 0.125, 0.125, 0.1218], ["Ge", 0.375, 0.375, 0.1218], ["Ge", 0.125, 0.625, 0.1218], ["Ge", 0.375, 0.875, 0.1218], ["Ge", 0.625, 0.125, 0.1218], ["Ge", 0.875, 0.375, 0.1218], ["Ge", 0.625, 0.625, 0.1218], ["Ge", 0.875, 0.875, 0.1218], ["Ge", 0.9984, 0.0015, 0.0806], ["Ge", 0.2425, 0.2517, 0.0805], ["Ge", 0.0048, 0.4962, 0.0801], ["Ge", 0.2592, 0.7404, 0.0855], ["Ge", 0.5049, 0.9994, 0.078], ["Ge", 0.7446, 0.2547, 0.0813], ["Ge", 0.5018, 0.5031, 0.0804], ["Ge", 0.7482, 0.754, 0.0777], ["Ge", 0.1285, 0.3767, 0.0355], ["Ge", 0.3684, 0.1279, 0.0419], ["Ge", 0.1333, 0.8599, 0.049], ["Ge", 0.3752, 0.6271, 0.0406], ["Ge", 0.623, 0.3795, 0.0395], ["Ge", 0.8754, 0.1405, 0.0413], ["Ge", 0.6348, 0.8842, 0.0317], ["Ge", 0.8807, 0.6234, 0.0408], ["Ge", 0.9738, 0.2755, 0.9952], ["Ge", 0.2595, 0.9741, 0.0075], ["Ge", 0.0467, 0.711, 0.0059], ["Ge", 0.2658, 0.4988, 0.9956], ["Ge", 0.4683, 0.2763, 0.0031], ["Ge", 0.7795, 0.0199, 0.9919], ["Ge", 0.469, 0.7756, 0.9983], ["Ge", 0.7712, 0.4874, 0.0005], ["O", 0.0395, 0.2275, 0.4847], ["O", 0.5217, 0.858, 0.7232], ["O", 0.0355, 0.2422, 0.6542], ["Si", 0.4091, 0.6193, 0.9252], ["O", 0.5856, 0.4392, 0.8388], ["O", 0.7024, 0.8978, 0.8534], ["O", 0.0135, 0.5366, 0.762], ["O", 0.1279, 0.0109, 0.7029], ["Si", 0.9468, 0.3299, 0.4696], ["O", 0.9061, 0.0792, 0.6841], ["Si", 0.5924, 0.7771, 0.6931], ["O", 0.5026, 0.4371, 0.6787], ["O", 0.566, 0.8094, 0.65], ["O", 0.1319, 0.8054, 0.6576], ["Si", 0.6483, 0.1316, 0.7724], ["O", 0.9353, 0.6861, 0.6807], ["La", 0.0339, 0.1592, 0.8137], ["Si", 0.8604, 0.8085, 0.6886], ["O", 0.1426, 0.9403, 0.7963], ["La", 0.8544, 0.2313, 0.9071], ["O", 0.7317, 0.7768, 0.7046], ["O", 0.4599, 0.4654, 0.7561], ["O", 0.5675, 0.5363, 0.4368], ["Si", 0.3374, 0.6256, 0.5942], ["O", 0.6525, 0.5582, 0.6326], ["O", 0.8449, 0.0956, 0.8538], ["O", 0.2124, 0.2766, 0.8567], ["O", 0.351, 0.8952, 0.5079], ["Si", 0.8271, 0.5048, 0.5211], ["Si", 0.2824, 0.9643, 0.8052], ["O", 0.8496, 0.1565, 0.5443], ["O", 0.8377, 0.2759, 0.447], ["O", 0.8949, 0.8941, 0.4249], ["O", 0.2502, 0.9, 0.9051], ["O", 0.1206, 0.5863, 0.9862], ["Si", 0.6274, 0.7974, 0.8759], ["Si", 0.4465, 0.9725, 0.7359], ["Si", 0.0328, 0.9326, 0.9609], ["O", 0.2468, 0.0916, 0.6424], ["Si", 0.2428, 0.0812, 0.6877], ["O", 0.9795, 0.0924, 0.7553], ["O", 0.0356, 0.7399, 0.7882], ["O", 0.5039, 0.9187, 0.4512], ["Si", 0.3228, 0.1841, 0.853], ["O", 0.1536, 0.4927, 0.8524], ["Si", 0.991, 0.0205, 0.7171], ["O", 0.4245, 0.2823, 0.839], ["O", 0.5045, 0.4888, 0.5079], ["O", 0.9368, 0.8863, 0.7177], ["O", 0.552, 0.6302, 0.6984], ["O", 0.24, 0.2155, 0.4496], ["O", 0.1199, 0.6332, 0.4251], ["O", 0.7369, 0.7525, 0.4561], ["O", 0.0168, 0.9571, 0.9159], ["O", 0.0124, 0.4386, 0.4469], ["O", 0.1253, 0.8028, 0.5062], ["Si", 0.1098, 0.3724, 0.8738], ["O", 0.7253, 0.0286, 0.7923], ["O", 0.6759, 0.0423, 0.588], ["O", 0.3434, 0.6999, 0.8915], ["O", 0.3758, 0.0149, 0.5862], ["O", 0.7284, 0.5003, 0.4883], ["Si", 0.3578, 0.8393, 0.8812], ["O", 0.0684, 0.7919, 0.9619], ["O", 0.3704, 0.8906, 0.982], ["O", 0.7899, 0.7571, 0.5807], ["O", 0.9096, 0.6369, 0.9209], ["Si", 0.1294, 0.1348, 0.4619], ["Si", 0.4168, 0.6009, 0.5127], ["O", 0.1835, 0.1604, 0.5728], ["O", 0.3544, 0.9292, 0.7677], ["O", 0.8585, 0.1731, 0.6163], ["Si", 0.109, 0.6427, 0.7644], ["Si", 0.546, 0.4752, 0.7218], ["O", 0.0262, 0.4414, 0.5973], ["O", 0.425, 0.6425, 0.5582], ["O", 0.8499, 0.8629, 0.6457], ["La", 0.8399, 0.5673, 0.6147], ["O", 0.5274, 0.2012, 0.9647], ["Si", 0.1401, 0.3063, 0.6789], ["Si", 0.5691, 0.2949, 0.8417], ["O", 0.9875, 0.3084, 0.86], ["O", 0.617, 0.2334, 0.8029], ["O", 0.6819, 0.4297, 0.7266], ["Si", 0.9008, 0.1977, 0.66], ["Si", 0.142, 0.8163, 0.6113], ["La", 0.5505, 0.0838, 0.9176], ["O", 0.2431, 0.5199, 0.5888], ["O", 0.7173, 0.5809, 0.9638], ["O", 0.3001, 0.1053, 0.8134], ["O", 0.2325, 0.6096, 0.7824], ["O", 0.3342, 0.8758, 0.8374], ["O", 0.0854, 0.8245, 0.8589], ["Si", 0.5988, 0.4593, 0.4747], ["O", 0.4923, 0.5307, 0.9009], ["Si", 0.8063, 0.0861, 0.5811], ["Si", 0.0422, 0.8521, 0.815], ["O", 0.0629, 0.0896, 0.4245], ["Si", 0.8848, 0.8421, 0.6013], ["O", 0.9115, 0.934, 0.9849], ["O", 0.4862, 0.7002, 0.9536], ["La", 0.7885, 0.8194, 0.5117], ["Si", 0.1237, 0.9412, 0.8858], ["Si", 0.0812, 0.6887, 0.6788], ["Si", 0.5989, 0.5432, 0.87], ["Si", 0.1445, 0.478, 0.6198], ["O", 0.2987, 0.5584, 0.9461], ["La", 0.1051, 0.6121, 0.9129], ["O", 0.9259, 0.3988, 0.5106], ["O", 0.8947, 0.6306, 0.5168], ["O", 0.2079, 0.3794, 0.646], ["O", 0.0761, 0.3941, 0.7083], ["O", 0.1431, 0.0129, 0.9756], ["Si", 0.7958, 0.9847, 0.8304], ["Si", 0.7717, 0.6268, 0.9232], ["Si", 0.2461, 0.0579, 0.5971], ["O", 0.5017, 0.8661, 0.8888], ["Si", 0.0241, 0.3994, 0.7518], ["O", 0.0107, 0.7684, 0.597], ["Si", 0.4791, 0.8507, 0.4913], ["O", 0.7169, 0.1987, 0.7381], ["O", 0.7027, 0.7522, 0.9124], ["O", 0.3746, 0.3848, 0.9841], ["O", 0.6296, 0.2386, 0.8789], ["O", 0.7439, 0.0715, 0.9457], ["Si", 0.7765, 0.3207, 0.7249], ["O", 0.1143, 0.3338, 0.7802], ["O", 0.786, 0.4746, 0.5633], ["O", 0.3677, 0.0269, 0.7016], ["O", 0.8222, 0.3008, 0.6805], ["O", 0.5864, 0.8688, 0.5218], ["O", 0.0965, 0.4085, 0.9177], ["O", 0.2257, 0.218, 0.702], ["O", 0.6048, 0.3202, 0.4642], ["O", 0.5328, 0.0723, 0.7533], ["O", 0.1528, 0.9461, 0.5953], ["O", 0.9137, 0.9136, 0.8161], ["O", 0.7249, 0.5304, 0.8909], ["La", 0.0988, 0.6094, 0.4964], ["O", 0.4168, 0.6041, 0.632], ["O", 0.3745, 0.3886, 0.42], ["O", 0.1303, 0.0566, 0.8614], ["La", 0.293, 0.4383, 0.802], ["O", 0.6501, 0.1069, 0.43], ["O", 0.1356, 0.6835, 0.7203], ["La", 0.5337, 0.9058, 0.5912], ["O", 0.9822, 0.1915, 0.9538], ["O", 0.2839, 0.5675, 0.503], ["Si", 0.5316, 0.5579, 0.6547], ["O", 0.8567, 0.3753, 0.9766], ["O", 0.3751, 0.1112, 0.8871], ["O", 0.1069, 0.5831, 0.6489], ["O", 0.8921, 0.9654, 0.5788], ["La", 0.0151, 0.2534, 0.5638], ["O", 0.4648, 0.7084, 0.4862], ["O", 0.592, 0.6783, 0.852], ["O", 0.1684, 0.0251, 0.488], ["O", 0.2489, 0.8421, 0.4439], ["O", 0.2571, 0.7432, 0.5975], ["Si", 0.2208, 0.8903, 0.4877], ["O", 0.8898, 0.3473, 0.7518]]}, "structure_after_r2scan": {"lattice_angstrom": [[11.361, 0.0, 0.0], [0.0, 11.361, 0.0], [0.0, 0.0, 34.964]], "sites_fractional": [["Ge", 0.9634, 0.0042, 0.3933], ["Ge", 0.2747, 0.2749, 0.4045], ["Ge", 0.0267, 0.5151, 0.3994], ["Ge", 0.2068, 0.7535, 0.4036], ["Ge", 0.5315, 0.0117, 0.4103], ["Ge", 0.6746, 0.2628, 0.4277], ["Ge", 0.4697, 0.4875, 0.3987], ["Ge", 0.7801, 0.7888, 0.4082], ["Ge", 0.1318, 0.3709, 0.3615], ["Ge", 0.3802, 0.1196, 0.3701], ["Ge", 0.1072, 0.8832, 0.3598], ["Ge", 0.3642, 0.6429, 0.3671], ["Ge", 0.6172, 0.3689, 0.3668], ["Ge", 0.8402, 0.155, 0.3655], ["Ge", 0.6355, 0.8833, 0.3654], ["Ge", 0.8699, 0.6285, 0.3686], ["Ge", 0.9943, 0.244, 0.3247], ["Ge", 0.2525, 0.0012, 0.3255], ["Ge", 0.9935, 0.7439, 0.3232], ["Ge", 0.2537, 0.5063, 0.3241], ["Ge", 0.4984, 0.2422, 0.3254], ["Ge", 0.7551, 0.0071, 0.3231], ["Ge", 0.5027, 0.7552, 0.3264], ["Ge", 0.7486, 0.4972, 0.3271], ["Ge", 0.125, 0.125, 0.2843], ["Ge", 0.375, 0.375, 0.2843], ["Ge", 0.125, 0.625, 0.2843], ["Ge", 0.375, 0.875, 0.2843], ["Ge", 0.625, 0.125, 0.2843], ["Ge", 0.875, 0.375, 0.2843], ["Ge", 0.625, 0.625, 0.2843], ["Ge", 0.875, 0.875, 0.2843], ["Ge", 0.0, 0.0, 0.2437], ["Ge", 0.25, 0.25, 0.2437], ["Ge", 0.0, 0.5, 0.2437], ["Ge", 0.25, 0.75, 0.2437], ["Ge", 0.5, 0.0, 0.2437], ["Ge", 0.75, 0.25, 0.2437], ["Ge", 0.5, 0.5, 0.2437], ["Ge", 0.75, 0.75, 0.2437], ["Ge", 0.125, 0.375, 0.2031], ["Ge", 0.375, 0.125, 0.2031], ["Ge", 0.125, 0.875, 0.2031], ["Ge", 0.375, 0.625, 0.2031], ["Ge", 0.625, 0.375, 0.2031], ["Ge", 0.875, 0.125, 0.2031], ["Ge", 0.625, 0.875, 0.2031], ["Ge", 0.875, 0.625, 0.2031], ["Ge", 0.0, 0.25, 0.1625], ["Ge", 0.25, 0.0, 0.1625], ["Ge", 0.0, 0.75, 0.1625], ["Ge", 0.25, 0.5, 0.1625], ["Ge", 0.5, 0.25, 0.1625], ["Ge", 0.75, 0.0, 0.1625], ["Ge", 0.5, 0.75, 0.1625], ["Ge", 0.75, 0.5, 0.1625], ["Ge", 0.125, 0.125, 0.1218], ["Ge", 0.375, 0.375, 0.1218], ["Ge", 0.125, 0.625, 0.1218], ["Ge", 0.375, 0.875, 0.1218], ["Ge", 0.625, 0.125, 0.1218], ["Ge", 0.875, 0.375, 0.1218], ["Ge", 0.625, 0.625, 0.1218], ["Ge", 0.875, 0.875, 0.1218], ["Ge", 0.9953, 0.0034, 0.0814], ["Ge", 0.2403, 0.2531, 0.0812], ["Ge", 0.0024, 0.4982, 0.0805], ["Ge", 0.2561, 0.7431, 0.0857], ["Ge", 0.5026, 0.0008, 0.0785], ["Ge", 0.743, 0.2561, 0.0817], ["Ge", 0.5001, 0.5045, 0.0808], ["Ge", 0.7453, 0.7562, 0.0783], ["Ge", 0.125, 0.378, 0.036], ["Ge", 0.3641, 0.1276, 0.0426], ["Ge", 0.1275, 0.8625, 0.0496], ["Ge", 0.3726, 0.6291, 0.0412], ["Ge", 0.619, 0.3794, 0.0393], ["Ge", 0.8721, 0.1401, 0.0417], ["Ge", 0.6303, 0.8856, 0.0313], ["Ge", 0.8762, 0.626, 0.0413], ["Ge", 0.9689, 0.2763, 0.9968], ["Ge", 0.2534, 0.9747, 0.0084], ["Ge", 0.0422, 0.7131, 0.0069], ["Ge", 0.2615, 0.5016, 0.9977], ["Ge", 0.4619, 0.2768, 0.0042], ["Ge", 0.774, 0.0202, 0.9932], ["Ge", 0.4631, 0.7782, 0.9992], ["Ge", 0.7663, 0.4901, 0.0012], ["O", 0.0245, 0.229, 0.4832], ["O", 0.4973, 0.8692, 0.718], ["O", 0.0064, 0.2468, 0.6503], ["Si", 0.4, 0.6235, 0.9264], ["O", 0.5708, 0.4432, 0.8386], ["O", 0.6863, 0.9042, 0.854], ["O", 0.9787, 0.545, 0.757], ["O", 0.1026, 0.0178, 0.7052], ["Si", 0.9349, 0.3325, 0.4678], ["O", 0.8833, 0.0903, 0.6865], ["Si", 0.5611, 0.7861, 0.6869], ["O", 0.4625, 0.4454, 0.6782], ["O", 0.5282, 0.8163, 0.6442], ["O", 0.1061, 0.8255, 0.6551], ["Si", 0.6297, 0.1342, 0.772], ["O", 0.9093, 0.7017, 0.6747], ["La", 0.0182, 0.1631, 0.8143], ["Si", 0.8333, 0.8228, 0.6842], ["O", 0.1257, 0.937, 0.7971], ["La", 0.8453, 0.2301, 0.9091], ["O", 0.7023, 0.7856, 0.6964], ["O", 0.4385, 0.4758, 0.7559], ["O", 0.5547, 0.5393, 0.4377], ["Si", 0.3051, 0.6397, 0.5921], ["O", 0.6097, 0.5531, 0.6287], ["O", 0.8298, 0.1004, 0.8541], ["O", 0.1987, 0.276, 0.8541], ["O", 0.3386, 0.8985, 0.5076], ["Si", 0.814, 0.5046, 0.5213], ["Si", 0.2662, 0.9606, 0.8049], ["O", 0.8183, 0.169, 0.5443], ["O", 0.8228, 0.2809, 0.4463], ["O", 0.8922, 0.894, 0.4227], ["O", 0.2392, 0.9046, 0.9055], ["O", 0.1123, 0.5859, 0.988], ["Si", 0.6154, 0.8, 0.8762], ["Si", 0.4235, 0.978, 0.7357], ["Si", 0.0259, 0.9323, 0.962], ["O", 0.2209, 0.0876, 0.6431], ["Si", 0.2149, 0.0889, 0.6883], ["O", 0.953, 0.0903, 0.7582], ["O", 0.0127, 0.7368, 0.7917], ["O", 0.4896, 0.9187, 0.4491], ["Si", 0.3108, 0.1847, 0.8508], ["O", 0.1411, 0.493, 0.8517], ["Si", 0.965, 0.025, 0.7188], ["O", 0.4093, 0.2844, 0.8363], ["O", 0.4888, 0.4947, 0.509], ["O", 0.9053, 0.8929, 0.7164], ["O", 0.5227, 0.6396, 0.6944], ["O", 0.2286, 0.2197, 0.4496], ["O", 0.1118, 0.6346, 0.4231], ["O", 0.733, 0.7561, 0.4546], ["O", 0.0069, 0.9602, 0.9174], ["O", 0.0004, 0.4404, 0.445], ["O", 0.1145, 0.8068, 0.5072], ["Si", 0.1014, 0.3727, 0.8738], ["O", 0.7102, 0.0341, 0.7923], ["O", 0.6419, 0.0496, 0.5857], ["O", 0.3308, 0.703, 0.893], ["O", 0.3435, 0.0418, 0.5827], ["O", 0.7118, 0.5081, 0.4899], ["Si", 0.3454, 0.8417, 0.8817], ["O", 0.0621, 0.7916, 0.9622], ["O", 0.3646, 0.8927, 0.983], ["O", 0.7667, 0.7523, 0.5831], ["O", 0.9006, 0.6349, 0.92], ["Si", 0.1181, 0.1382, 0.4614], ["Si", 0.3963, 0.6034, 0.5118], ["O", 0.1494, 0.1862, 0.5768], ["O", 0.3363, 0.9235, 0.7671], ["O", 0.8286, 0.1642, 0.6162], ["Si", 0.0757, 0.6488, 0.7618], ["Si", 0.517, 0.4821, 0.7197], ["O", 0.9925, 0.4584, 0.6019], ["O", 0.3961, 0.6513, 0.5568], ["O", 0.8319, 0.8876, 0.6427], ["La", 0.8011, 0.5662, 0.6156], ["O", 0.5132, 0.1996, 0.965], ["Si", 0.1087, 0.3139, 0.6754], ["Si", 0.5534, 0.2993, 0.8407], ["O", 0.9767, 0.3101, 0.8621], ["O", 0.6042, 0.2389, 0.802], ["O", 0.652, 0.4328, 0.722], ["Si", 0.8735, 0.1994, 0.6586], ["Si", 0.1167, 0.8352, 0.6086], ["La", 0.5383, 0.0867, 0.9173], ["O", 0.2047, 0.5392, 0.5864], ["O", 0.7118, 0.5813, 0.9638], ["O", 0.285, 0.1023, 0.8122], ["O", 0.2007, 0.6047, 0.7759], ["O", 0.3203, 0.8748, 0.8376], ["O", 0.0713, 0.8266, 0.8605], ["Si", 0.5833, 0.4636, 0.4758], ["O", 0.4812, 0.5346, 0.9015], ["Si", 0.7731, 0.0892, 0.5785], ["Si", 0.0246, 0.8522, 0.8169], ["O", 0.0562, 0.0881, 0.4239], ["Si", 0.8593, 0.8477, 0.5991], ["O", 0.905, 0.9331, 0.986], ["O", 0.4796, 0.7044, 0.9539], ["La", 0.7678, 0.8148, 0.5118], ["Si", 0.1115, 0.9443, 0.8866], ["Si", 0.0556, 0.7094, 0.6767], ["Si", 0.5863, 0.5463, 0.87], ["Si", 0.1163, 0.4953, 0.6204], ["O", 0.2918, 0.5623, 0.9482], ["La", 0.0975, 0.6114, 0.9141], ["O", 0.913, 0.4023, 0.5088], ["O", 0.8813, 0.6305, 0.5189], ["O", 0.1798, 0.3904, 0.6442], ["O", 0.0398, 0.398, 0.7048], ["O", 0.1364, 0.0128, 0.9764], ["Si", 0.7799, 0.99, 0.8306], ["Si", 0.7623, 0.6275, 0.9227], ["Si", 0.2145, 0.077, 0.5965], ["O", 0.4889, 0.868, 0.8894], ["Si", 0.9918, 0.4062, 0.7487], ["O", 0.9885, 0.7828, 0.5942], ["Si", 0.4626, 0.8512, 0.4888], ["O", 0.6887, 0.2007, 0.7355], ["O", 0.6937, 0.7537, 0.9119], ["O", 0.3685, 0.3867, 0.9859], ["O", 0.6108, 0.2417, 0.8781], ["O", 0.7344, 0.0731, 0.9475], ["Si", 0.7463, 0.3234, 0.7218], ["O", 0.0819, 0.3424, 0.7775], ["O", 0.7753, 0.465, 0.563], ["O", 0.3404, 0.0438, 0.7047], ["O", 0.7924, 0.3039, 0.6774], ["O", 0.5681, 0.8681, 0.5202], ["O", 0.0978, 0.4085, 0.9179], ["O", 0.1936, 0.2276, 0.6994], ["O", 0.5916, 0.3245, 0.4662], ["O", 0.5123, 0.0711, 0.7555], ["O", 0.1234, 0.9643, 0.5916], ["O", 0.8973, 0.9158, 0.818], ["O", 0.7127, 0.5322, 0.8906], ["La", 0.083, 0.617, 0.4935], ["O", 0.377, 0.6107, 0.6309], ["O", 0.3653, 0.3915, 0.4208], ["O", 0.1162, 0.0585, 0.8615], ["La", 0.2687, 0.4416, 0.7988], ["O", 0.6352, 0.1117, 0.4315], ["O", 0.0947, 0.7112, 0.7202], ["La", 0.4923, 0.9206, 0.5856], ["O", 0.9753, 0.1947, 0.9549], ["O", 0.2658, 0.5647, 0.5014], ["Si", 0.4925, 0.5623, 0.6524], ["O", 0.8542, 0.3782, 0.9786], ["O", 0.365, 0.1127, 0.8848], ["O", 0.098, 0.6003, 0.6511], ["O", 0.8519, 0.9639, 0.5723], ["La", 0.9779, 0.2702, 0.5658], ["O", 0.4447, 0.7093, 0.4845], ["O", 0.5797, 0.6816, 0.852], ["O", 0.1578, 0.0299, 0.4884], ["O", 0.2337, 0.8436, 0.4442], ["O", 0.2349, 0.7639, 0.5958], ["Si", 0.2073, 0.8945, 0.4876], ["O", 0.8578, 0.353, 0.7491]]}, "definitions": "The barrier for holes is the channel's valence edge less the insulator's, and that for electrons is the insulator's conduction edge less the channel's. By our own rule, the glass's valence edge passes over one filled level for every 20 anions, which in oxides usually puts it 0.2 to 0.7 eV under the highest, and with nitrogen can put it further. Its conduction edge passes over up to as many empty levels that are spread over fewer than ten atoms.", "run_times": ["r²SCAN and HSE06 on the channel's crystal in our DFT code (8 atoms): 44 s on 16 vCPUs (Intel Xeon).", "melt, quench and vibrations of the glass with PET-MAD, 6 runs (116 atoms): 2,178 to 2,872 s each on 4 vCPUs (AMD EPYC).", "r²SCAN relaxation of the glass in our DFT code, 6 runs (116 atoms): 149 to 492 s each on 16 vCPUs (AMD EPYC).", "levels of the glass in our DFT code, once with HSE06 and twice with dielectric-dependent PBE0, 6 runs (116 atoms): 288 to 485 s each on 16 vCPUs (AMD EPYC, Intel Xeon).", "melt and quench of the insulator on the channel with PET-MAD, 10 runs (249 atoms): 640 to 3,905 s each on 16 vCPUs (AMD EPYC, Intel Xeon).", "r²SCAN relaxation of the stack in our DFT code, 10 runs (249 atoms): 284 to 682 s each on 16 vCPUs (AMD EPYC, Intel Xeon)."]}